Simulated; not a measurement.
{"step": "P2* → 2 P*", "face": "δ-Ni₂Si(100)", "about": "Part of a survey of atoms and small clusters of C, B, Si and P, some with N or O, which a precursor or co-reactant might leave in the thermal atomic layer deposition of Ni2Si on itself. The slab was cut from the crystal at rev-vdW-DF2's lattice (a = 5.016, b = 3.715, c = 7.040 Å), and is 6.9 Å thick, with its lowest 44% of atoms held and Ni outermost. In rev-vdW-DF2 it had the lowest surface energy, by only 1 to 3%, of 57 endings of 9 low-index faces that aren't polar, each in its smallest cell, at chemical potentials midway between those of the film's equilibria with its two neighbouring solids. In rev-vdW-DF2's tests of this slab with Cl, CO and an adatom, a finer k-mesh than the energies' moved an energy of adsorption by up to 0.007 eV (0.5%), a wider cell (where the site was the same) by 0.009 eV (0.7%), and more held layers by 0.07 eV (5.0%), where the percentages are of those energies' mean size. The film is taken to be this form of the crystal, though it may grow in another, or be amorphous.", "method": "Plane-wave PAW DFT in our DFT code. rev-vdW-DF2 made the structures and vibrations, from starts that learned potentials proposed, and r²SCAN+rVV10, optB88-vdW and RPBE are single points on those structures. optB88-vdW is close kin to rev-vdW-DF2, so their agreement shows little, and RPBE has no dispersion, so it binds large fragments too weakly. A star marks what is adsorbed. Each fragment is alone in its cell on a clean face, where a film that grows is crowded and rough. Energies are electronic, with no zero-point energy unless they say so. The slab is Ni48Si24, with its lowest 32 atoms held, in a cell of 1.05 nm² by 22.5 Å, with a dipole correction. Its k-mesh is 2×2 shifted for structures and 3×3 for energies, which are extrapolated from a Gaussian smearing of 0.2 eV. Each energy had a search for lower electronic states. rev-vdW-DF2's also tested for a magnet, and the other methods have spin only where it found one. Wavenumbers are with the slab held still, so by the reduced mass the stretch of a bond to one of its atoms is too low, by up to about half where that atom is much the lighter. Reactants and products are each at their lowest found, and apart, from runs that aren't among those timed here. Atoms count as bonded within 1.22 times the sum of their covalent radii plus 0.1 Å, and hollows of different stacking aren't told apart.", "search": "The learned potential PET-MAD began 18 scans and 40 guesses with the bonds half made, and refined the lowest, which it also tried at 24 other places. Another learned potential climbed from 32 copies of the lowest tops. DFT tried 3 of the lowest paths, and a lower one may exist. Moves between sites and conformers are taken to be faster than the step. One calculator jumped between all these structures, which is the likely cause of any warning on its trajectory's energy.", "known_errors": ["Against 15 barriers of small molecules on Ru, Rh, Ir and NiAl, derived from measurements (three are those of functionals that match molecular beams, one of them RPBE), the mean absolute error was 0.41 eV (46% of the mean size) in rev-vdW-DF2, 0.50 (55%) in r²SCAN+rVV10, 0.35 (39%) in optB88-vdW and 0.16 (18%) in RPBE. On average rev-vdW-DF2 put the 7 from the gas 0.56 eV (77%) too low, the 5 splittings on the surface 0.29 eV (31%) too low and the 3 recombinations 0.28 eV (22%) too high. In rev-vdW-DF2, 29 differences between them of over 0.2 eV (0.87 on average) were 58% off, and 86% had the right sign. So rev-vdW-DF2 missed our pass mark (0.2 eV and 25%, with differences under 50% off and 85% right in sign). RPBE met it. Trends between faces are barely tested. No measured case had a halogen, a precursor or a large ligand, or was on Mo or a silicide.", "No measured case had B, Si, P, a bare cluster or a C–C scission, and the error in an energy of formation grows with each atom.", "A random 162 steps were searched again on PET-MAD alone, about three times as hard and from another seed. In rev-vdW-DF2 its top was over 0.1 eV lower (about 14% of a typical barrier) in 24, and that much higher in 11. Only 10 of the lower ones were converged saddles that lead to the products, and those were at most 0.5 eV lower.", "As a test of the program alone, VASP made r²SCAN+rVV10 single points on the same structures for 1099 steps of smaller fragments without spin. Its barriers differed from our DFT code's by a mean 0.004 eV (0.6% of their mean size), and by at most 0.03."], "outcome": "The top is a saddle that was converged on DFT's forces, with a negative curvature along its mode. DFT relaxations from its two sides gave the structures before and after it. Those could stop at 0.05 eV/Å, so either may be a shelf and no true minimum.", "top_above_the_reactants_eV": {"rev-vdW-DF2": 0.25, "r²SCAN+rVV10": 0.26, "optB88-vdW": 0.29, "RPBE": 0.16, "range": "0.13 eV, 54% of their mean size (0.04 eV without RPBE)"}, "reaction_energy_eV": {"rev-vdW-DF2": -0.56, "r²SCAN+rVV10": -0.53, "optB88-vdW": -0.57, "RPBE": -0.84, "range": "0.31 eV, 50% of their mean size (0.04 eV without RPBE)", "signs": "agree"}, "rates": {"about": "By transition-state theory, at kT/h over the highest in free energy of the top and the two sides, with no tunnelling, diffusion or count of equivalent paths. Where two fragments meet, a constant is per site, and is to be multiplied by both coverages. The adsorbate's atoms vibrate harmonically on a rigid slab, with imaginary modes and those under 50 cm⁻¹ raised to that, which understates the entropy of what is loosely bound.", "°C": [200, 300, 400], "forward": {"rev-vdW-DF2_zero_point_change_to_the_top_eV": -0.02, "rev-vdW-DF2_prefactor_over_the_top_at_300_°C_per_s": "5.8e+12", "log10_rate_constant_per_s": {"rev-vdW-DF2": [10.3, 10.7, 11.1], "r²SCAN+rVV10": [10.1, 10.6, 11.0], "optB88-vdW": [9.9, 10.4, 10.8], "RPBE": [11.3, 11.6, 11.8], "range": [1.4, 1.2, 1.0], "range_without_RPBE": [0.4, 0.3, 0.3]}}, "backward": {"rev-vdW-DF2_zero_point_change_to_the_top_eV": -0.02, "rev-vdW-DF2_prefactor_over_the_top_at_300_°C_per_s": "7.4e+12", "log10_rate_constant_per_s": {"rev-vdW-DF2": [4.4, 5.9, 7.0], "r²SCAN+rVV10": [4.6, 6.1, 7.1], "optB88-vdW": [3.9, 5.5, 6.6], "RPBE": [2.4, 4.3, 5.6], "range": [2.2, 1.8, 1.5], "range_without_RPBE": [0.7, 0.6, 0.5]}}}, "in_rev-vdW-DF2": {"apart": {"P2*": "P to 2 Ni and 1 Si (×2)", "P*": "P to 4 Ni and 1 Si"}, "along_the_path": {"before": {"eV_against_the_top_on_the_structures_mesh": -0.25, "parting_P1–P2_Å": 2.28, "bonded": "P to 2 Ni and 1 Si (×2)"}, "top": {"eV_against_the_top_on_the_structures_mesh": 0.0, "parting_P1–P2_Å": 2.65, "bonded": "P to 4 Ni and 1 Si; P to 3 Ni and 2 Si"}, "after": {"eV_against_the_top_on_the_structures_mesh": -0.08, "parting_P1–P2_Å": 3.31, "bonded": "P to 4 Ni and 1 Si; P to 3 Ni and 2 Si"}}, "at_the_top": {"bonds_to_the_slab_Å": {"P1–Ni(s)": [2.33, 2.33, 2.48, 2.49], "P1–Si(s)": [2.38], "P2–Ni(s)": [2.27, 2.28, 2.52], "P2–Si(s)": [2.65, 2.67]}, "own_bonds_Å": {"P1–P2": 2.65}, "bader_charge_e": -0.58, "bader_charges_e": {"P1": -0.33, "P2": -0.25}, "work_function_eV": {"clean": 4.95, "with_it": 5.12}, "d_band_centre_of_the_bonded_atoms_when_clean_eV": -1.57, "largest_move_of_a_slab_atom_Å": 0.73, "wavenumbers_cm-1": "18 121 185 195 257 295", "structure_Å": "P1 0.00 0.00 1.02; P2 -1.82 -1.93 1.02; Si(s) -0.08 -0.08 -1.35; Ni(s) -0.48 1.97 -0.41; Ni(s) 1.99 -0.38 -0.42; Ni(s) 0.24 -2.11 0.07; Ni(s) -2.13 0.12 0.07; Ni(s) -1.68 -1.77 -1.49; Si(s) -1.20 -3.90 -0.63; Si(s) -3.84 -1.40 -0.64"}}, "doubts": ["Some of these results are doubtful; see the notes after them."], "notes_on_the_results": {"doubts": ["P* moves an atom of the slab by 0.76 Å, so it doesn't simply lie on the face as that was cut.", "On a rigid slab the saddle has no imaginary mode, so its lowest one is left out of the rates."]}, "run_times": ["a search for a fragment's poses with the learned potential PET-MAD (74 atoms): 211 s on 16 vCPUs (Intel Xeon).", "a search for a step's saddles with the learned potential PET-MAD (74 atoms): 504 s on 16 vCPUs (AMD EPYC).", "rev-vdW-DF2 search for a saddle and its ends in our DFT code, with the learned potential PET-MAD choosing the steps (74 atoms): 567 s on 16 vCPUs (AMD EPYC).", "rev-vdW-DF2 relaxation of a slab in our DFT code (72 atoms): 23 s on 16 vCPUs (AMD EPYC).", "rev-vdW-DF2 single point on a slab in our DFT code, with a search for lower electronic states, 3 runs (72 to 74 atoms): 21 to 457 s each on 16 vCPUs (AMD EPYC, Intel Xeon).", "r²SCAN+rVV10 single point on a slab in our DFT code, with a search for lower electronic states, 2 runs (72 to 74 atoms): 89 to 130 s each on 16 vCPUs (AMD EPYC).", "optB88-vdW single point on a slab in our DFT code, with a search for lower electronic states, 2 runs (72 to 74 atoms): 32 to 136 s each on 16 vCPUs (AMD EPYC, Intel Xeon).", "RPBE single point on a slab in our DFT code, with a search for lower electronic states, 2 runs (72 to 74 atoms): 26 to 68 s each on 16 vCPUs (AMD EPYC, Intel Xeon).", "searches for saddles and their ends with a learned potential, and not DFT (74 atoms): 6 s on one shared H100.", "rev-vdW-DF2 force constants of an adsorbate by finite differences in our DFT code (74 atoms): 156 s on 16 vCPUs (AMD EPYC)."]}